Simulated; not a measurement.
{"formula": "Y12Co5Sn", "space_group": "Immm", "property": "Bader charges", "method": {"name": "r²SCAN, with Bader's analysis of the density", "program": "our DFT code", "known_error": "In our tests on over 100 crystals, our DFT code's and VASP's mean charges of an element differed by 0.01 e in the median, and by about 0.3 e at most, in perchlorates, where our DFT code's match a calculation with all the electrons."}, "notes": ["Sites are numbered by element in the order of the structure's list, and are given only where an element's atoms differ by 0.05 e or more.", "A Bader charge is not an oxidation state: in a salt it's usually smaller, and in an alloy it also counts how the atoms share the space.", "Our own script averages the atoms' charges, and gives any maximum of the density on a bond between two like atoms of a non-metal or metalloid to those atoms.", "Electrons between the atoms, as in an electride, count as an atom's unless the density has a maximum there.", "The values leave out spin–orbit coupling.", "The remaining notes are on the crystal's structure and ground state.", "r²SCAN can give a metal moments that are too large, or that the real one lacks, and can choose the wrong order."], "caution": "Some of these results are doubtful; see the notes after them.", "values": {"mean_charges_e": {"Y": null, "Co": -2.09, "Sn": -2.39}, "charges_of_unlike_sites_e": {"Co1": -2.53, "Co2": -1.95, "Co3": -2.01}, "mean_basin_volumes_Å3": {"Y": 20.4, "Co": 28.3, "Sn": 47.3}, "electrons_outside_the_atoms_per_formula_unit": null}, "structure": {"cell": {"a": 9.458, "b": 9.548, "c": 9.903}, "sites": [["Y", "8l", 0, 0.1966, 0.2126], ["Y", "8m", 0.304, 0, 0.3144], ["Y", "8n", 0.2892, 0.1835, 0], ["Co", "2a", 0, 0, 0], ["Co", "4g", 0, 0.3822, 0], ["Co", "4j", 0.5, 0, 0.1092], ["Sn", "2c", 0.5, 0.5, 0]], "relaxed_in": "r²SCAN", "starting_structure": "a calculated one from the Alexandria database"}, "ground_state": {"method": "r²SCAN", "program": "our DFT code", "energy_above_hull_meV_per_atom": 0, "magnetic_order": "antiferromagnetic"}, "notes_on_the_results": {"notes": ["The density has maxima away from the nuclei, whose 1.33 electrons per formula unit belong to no atom.", "Some are so faint that a small change of the density could remove them. Y has +1.18 e with them and about +1.07 without, so its charge is not settled.", "The basins leave out 3% of the cell, where the density is under 0.001 electrons per bohr³ or belongs to no atom."]}, "run_times": {"this_property": ["Our DFT code, r²SCAN single point with Bader charges (36 atoms, 96 k-points, spin-polarised): 5.8 min on 16 vCPUs (AMD EPYC)."]}}